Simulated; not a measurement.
{"material": "GaN with Sc on 8.33% of the cation sites, as a (0001) film at +2% biaxial strain", "series": ["GaN with 4 Sc on cation sites, in a cell of 48 formula units, as a film: the strain changes", "GaN with 4 X on cation sites, in a cell of 48 formula units, as a film at +2% strain: the element X changes", "GaN with n Sc on cation sites, in a cell of 48 formula units, as a film at +2% strain: the number n changes"], "method": "Plane-wave PAW DFT in our DFT code, with static nuclei, in a neutral periodic cell of 48 formula units, Ga44Sc4N48. Structures were searched with the learned potential PET-MAD, which also proposed the steps, and relaxed on r²SCAN+rVV10's forces at the k-point (¼, ¼, ¼). Values in r²SCAN, PBEsol and LDA are each relaxed again in that functional, on its own lattice, and HSE06's are single points on the r²SCAN+rVV10 structures. Energies, gaps and charges are taken on four k-points that include Γ, after a search for lower electronic states, which also tries spin in the main method, and in the others if the gap is narrow. A gap is between the last filled and the first empty level there, a defect's included. The smooth cutoff is centred at 570 eV, or 510 eV in HSE06. The film is a bulk cell with no surfaces, whose plane is held at this strain from the same composition's stress-free wurtzite phase (positive is tensile). Its height is free. The cations are in one fixed quasi-random arrangement. Coordinations are Hoppe's effective ones, with their weighted bond lengths. The dopants' and vacancies' sites aren't searched again in the reversed state, so it can differ in energy. Uniform reversal is a climbing elastic band on which the columns of atoms along c are held in step. The atoms are otherwise free. A barrier is its top over the starting state. That top wasn't tested for a second unstable direction, so a lower way may lie beside it. The polarisation is half the charge that a reversal moves along c, by Berry phases. Those phases, and the images' and the reversed state's energies, are at (¼, ¼, ¼). The steepest slope is the field along c at which the band's own path would run downhill throughout. Nothing is relaxed in a field, so it only estimates the intrinsic coercive field. Real films switch by nuclei and moving walls, at lower fields. The free path holds no atoms, and its barrier depends on the cell's size. It was searched with PET-MAD, on which its way between the saddles rests. The other methods have only the saddle that is highest in the main one.", "known_errors": ["The checks against measurements give mean differences, for r²SCAN+rVV10 unless another method is named. Our marks were set beforehand. A value's is in brackets, and changes between compositions or stresses have to be within 50% of their size, with 80% going the right way.", "The polarisation, against the remanent one of AlScN, AlBN, AlYN, AlGdN, GaScN and ZnMgO films: 7% off on 15 values (mark 10%); the changes are 37% off; 6 of 6 go the right way. This met our marks.", "The steepest slope of a uniform reversal's energy against its polarisation, in stress-free cells, against alloy films' coercive fields: 4.0 times as large on 9 values (mark 50%). This missed our marks. In clamped AlScN it's 6 times. Films switch by nuclei and moving walls.", "That slope's relative changes, against those of coercive fields: the changes are 39% off; 12 of 14 go the right way. This met our marks.", "Barriers have no measured values. Other dopants weren't checked, nor the effects of vacancies.", "VASP's r²SCAN+rVV10 differs by 1% on 6 barriers (of 228 meV per formula unit on average).", "In undoped crystals, on 24 barriers (of 409 meV per formula unit on average), the differences from the RPA are 3% for r²SCAN+rVV10, 4% for r²SCAN, 8% for PBEsol, 4% for LDA and 2% for HSE06.", "The free path is searched twice, the second time harder, and the lower sound one is kept. ", "Our DFT code warns that the Berry phases' mesh is coarse, but 2×2×4 k-points changed 7 polarisations by 0.2% at most.", "Another quasi-random arrangement of the dopants changed 12 uniform barriers by 4% on average, and 19 meV per formula unit at most."], "starting_state": {"r²SCAN+rVV10": {"a_A": 3.27, "c_A": 5.124, "c_over_a": 1.567, "mean_u": 0.3841, "least_and_most_buckling_of_a_column_A": [0.52, 0.61], "volume_per_cation_site_A3": 23.72, "by_element": {"Ga": {"coordination": 4.0, "bond_A": 1.967, "bader_charge_e": 1.65}, "Sc": {"coordination": 4.0, "bond_A": 2.084, "bader_charge_e": 1.91}, "N": {"coordination": 4.0, "bond_A": 1.974, "bader_charge_e": -1.68}}, "mean_stress_in_the_plane_GPa": 7.6}, "gap_eV": {"r²SCAN+rVV10": 2.26, "HSE06": 3.12}}, "uniform_reversal": {"by the layered hexagonal structure": {"motion": "Each buckled layer flattens, and buckles the other way.", "barrier_meV_per_formula_unit": {"r²SCAN+rVV10": 414.0, "r²SCAN": 415.7, "PBEsol": 392.5, "LDA": 408.8, "HSE06": 421.5}, "polarisation_uC_per_cm2": {"r²SCAN+rVV10": 122.4, "r²SCAN": 122.1, "PBEsol": 122.2, "LDA": 124.5}, "steepest_slope_as_a_field_there_and_back_MV_per_cm": {"r²SCAN+rVV10": [33.2, 33.2], "r²SCAN": [33.5, 33.6], "PBEsol": [31.5, 31.5], "LDA": [33.1, 33.1]}, "reversed_state's_energy_meV_per_formula_unit": {"r²SCAN+rVV10": 0.0, "r²SCAN": 0.0, "PBEsol": 0.0, "LDA": 0.0}, "r²SCAN+rVV10": {"anions'_mean_travel_against_the_cations_A": 1.188, "effective_charge_of_an_anion_over_that_travel_e": -3.05, "images": {"charge_switched_uC_per_cm2": [0.0, 6.3, 18.1, 35.4, 58.6, 88.0, 122.4, 156.6, 185.6, 209.4, 226.8, 238.5, 244.8], "energy_meV_per_formula_unit": [0.0, 13.6, 55.3, 130.8, 244.1, 361.5, 414.5, 361.9, 246.7, 130.8, 54.7, 13.5, 0.0], "largest_force_left_eV_per_A": 0.02}}, "top": {"r²SCAN+rVV10": {"a_A": 3.27, "c_A": 4.818, "c_over_a": 1.474, "mean_u": 0.5, "least_and_most_buckling_of_a_column_A": [0.0, 0.0], "volume_per_cation_site_A3": 22.3, "by_element": {"Ga": {"coordination": 3.2, "bond_A": 1.89, "bader_charge_e": 1.7}, "Sc": {"coordination": 4.3, "bond_A": 2.071, "bader_charge_e": 1.9}, "N": {"coordination": 3.2, "bond_A": 1.9, "bader_charge_e": -1.72}}, "mean_stress_in_the_plane_GPa": -9.2}, "gap_eV": {"r²SCAN+rVV10": 2.15, "HSE06": 2.97}}}}, "lowest_free_path_found": {"search": "PET-MAD relaxed 10 paths, towards 1 reversed state. The one that was kept, by its r²SCAN+rVV10 top, began as the route by the layered hexagonal structure, taken as a moving front. It has 20 high summits in PET-MAD, of which r²SCAN+rVV10 refined 1.", "barrier_meV_per_formula_unit": {"r²SCAN+rVV10": 101.1, "r²SCAN": 96.4, "PBEsol": 94.8, "LDA": 100.8, "HSE06": 95.1}, "r²SCAN+rVV10": {"barrier_eV_per_cell": 4.85, "barrier_over_the_lowest_uniform_one": 0.24, "columns_at_the_top": {"under a fifth of the way": 10, "on their way": 1, "over four fifths of the way": 13}}, "top": {"r²SCAN+rVV10": {"a_A": 3.27, "c_A": 5.183, "c_over_a": 1.585, "mean_u": 0.5164, "least_and_most_buckling_of_a_column_A": [-0.64, 0.64], "volume_per_cation_site_A3": 23.99, "by_element": {"Ga": {"coordination": 3.9, "bond_A": 1.958, "bader_charge_e": 1.66}, "Sc": {"coordination": 4.0, "bond_A": 2.085, "bader_charge_e": 1.91}, "N": {"coordination": 3.9, "bond_A": 1.965, "bader_charge_e": -1.68}}, "mean_stress_in_the_plane_GPa": 5.5}, "gap_eV": {"r²SCAN+rVV10": 2.15, "HSE06": 3.0}}}, "changes": {"from": "GaN with Sc on 8.33% of the cation sites, as a (0001) film at 0% biaxial strain", "the barrier to uniform reversal by the layered hexagonal structure, in meV per formula unit": {"r²SCAN+rVV10": -100.4, "r²SCAN": -92.1, "PBEsol": -96.1, "LDA": -103.4, "HSE06": -93.5, "methods_agree_on_the_sign": "yes"}, "the barrier on the lowest free path found, in meV per formula unit": {"r²SCAN+rVV10": -8.7, "r²SCAN": -7.1, "PBEsol": -7.9, "LDA": -9.4, "HSE06": -5.8, "methods_agree_on_the_sign": "yes"}, "the polarisation that reverses by the layered hexagonal structure, in μC/cm²": {"r²SCAN+rVV10": -8.0, "r²SCAN": -7.7, "PBEsol": -7.9, "LDA": -8.3, "methods_agree_on_the_sign": "yes"}}, "r²SCAN+rVV10_structure_at_the_top_by_the_layered_hexagonal_structure": {"cell_A": [[9.809, 0.0, 0.0], [0.0, 11.326, 0.0], [0.0, 0.0, 9.636]], "fractional_positions": {"Ga": "0.0017 0.0007 0.9712; 0.1677 0.2509 0.9706; 0.0017 0.1672 0.2177; 0.1656 0.4174 0.2234; 0.9947 0.0007 0.4708; 0.1613 0.2507 0.4713; 0.9998 0.1676 0.7245; 0.1639 0.4171 0.7175; 0.0010 0.4996 0.9716; 0.1672 0.7502 0.9696; 0.0027 0.6664 0.2171; 0.1653 0.9160 0.2231; 0.9934 0.4996 0.4701; 0.1602 0.7505 0.4719; 0.9991 0.6658 0.7247; 0.1635 0.9164 0.7187; 0.3326 0.9997 0.9708; 0.4989 0.2476 0.9658; 0.3316 0.1682 0.2241; 0.4987 0.4115 0.2226; 0.5045 0.2489 0.4775; 0.3308 0.1634 0.7186; 0.3326 0.5009 0.9680; 0.4985 0.7510 0.9743; 0.3307 0.6683 0.2238; 0.4983 0.9206 0.2227; 0.5044 0.7515 0.4675; 0.3317 0.6711 0.7170; 0.5014 0.9159 0.7190; 0.6663 0.9992 0.9719; 0.8335 0.2491 0.9715; 0.6663 0.1664 0.2179; 0.8344 0.4120 0.2166; 0.6721 0.9997 0.4702; 0.8331 0.2491 0.4709; 0.6697 0.1616 0.7245; 0.8366 0.4164 0.7258; 0.6671 0.4995 0.9714; 0.8349 0.7509 0.9756; 0.8363 0.9204 0.2166; 0.6713 0.4989 0.4719; 0.8348 0.7507 0.4662; 0.6703 0.6708 0.7234; 0.8355 0.9164 0.7254", "Sc": "0.3324 0.0000 0.4712; 0.5031 0.4158 0.7224; 0.3312 0.5021 0.4714; 0.6668 0.6656 0.2188", "N": "0.0021 0.0027 0.2155; 0.1662 0.2512 0.2180; 0.9983 0.1651 0.4744; 0.1533 0.4139 0.4665; 0.9998 0.0014 0.7265; 0.1669 0.2509 0.7239; 0.0006 0.1678 0.9679; 0.1686 0.4174 0.9747; 0.9984 0.5003 0.2154; 0.1660 0.7499 0.2173; 0.9978 0.6639 0.4735; 0.1533 0.9136 0.4689; 0.0004 0.4997 0.7265; 0.1643 0.7514 0.7242; 0.0001 0.6666 0.9683; 0.1680 0.9168 0.9729; 0.3311 0.0019 0.2306; 0.4985 0.2475 0.2178; 0.3323 0.1784 0.4723; 0.5104 0.4134 0.4833; 0.3316 0.9967 0.7115; 0.5010 0.2371 0.7252; 0.3321 0.1648 0.9703; 0.4981 0.4163 0.9613; 0.3353 0.5001 0.2305; 0.4906 0.7564 0.2180; 0.3326 0.6804 0.4708; 0.5121 0.9146 0.4733; 0.3246 0.5055 0.7094; 0.5018 0.7491 0.7238; 0.3333 0.6658 0.9702; 0.4981 0.9176 0.9684; 0.6669 0.9997 0.2156; 0.8349 0.2467 0.2218; 0.6683 0.1644 0.4685; 0.8327 0.4143 0.4702; 0.6690 0.9969 0.7266; 0.8323 0.2500 0.7206; 0.6671 0.1665 0.9739; 0.8340 0.4153 0.9722; 0.6655 0.4876 0.2158; 0.8438 0.7558 0.2216; 0.6685 0.6647 0.4616; 0.8337 0.9159 0.4699; 0.6786 0.5074 0.7273; 0.8352 0.7519 0.7202; 0.6670 0.6677 0.9805; 0.8343 0.9170 0.9722"}}, "run_times": ["one route's r²SCAN+rVV10 relaxations and elastic bands in our DFT code, with starts and steps from PET-MAD (96 atoms): 501 s on 8 vCPUs (AMD EPYC).", "a search for paths with PET-MAD, and its r²SCAN+rVV10 saddles in our DFT code, 2 runs (96 atoms): 2,847 to 4,626 s each on 16 vCPUs (AMD EPYC).", "r²SCAN+rVV10 single points in our DFT code, with a search for lower electronic states and Bader charges (96 atoms): 1,161 s on 8 vCPUs (Intel Xeon).", "the phases, bands and saddle relaxed again in r²SCAN, in our DFT code, with steps from PET-MAD (96 atoms): 679 s on 8 vCPUs (AMD EPYC).", "r²SCAN single points in our DFT code, with a search for lower electronic states (96 atoms): 466 s on 8 vCPUs (Intel Xeon).", "the phases, bands and saddle relaxed again in PBEsol, in our DFT code, with steps from PET-MAD (96 atoms): 718 s on 8 vCPUs (Intel Xeon).", "PBEsol single points in our DFT code, with a search for lower electronic states (96 atoms): 177 s on 8 vCPUs (Intel Xeon).", "the phases, bands and saddle relaxed again in LDA, in our DFT code, with steps from PET-MAD (96 atoms): 711 s on 8 vCPUs (Intel Xeon).", "LDA single points in our DFT code, with a search for lower electronic states (96 atoms): 62 s on 8 vCPUs (AMD EPYC).", "HSE06 single points in our DFT code, with a search for lower electronic states (96 atoms): 961 s on 16 vCPUs (Intel Xeon).", "r²SCAN+rVV10 single points in our DFT code, with a search for lower electronic states and Berry phases (96 atoms): 311 s on 16 vCPUs (AMD EPYC).", "r²SCAN single points in our DFT code, with a search for lower electronic states and Berry phases (96 atoms): 1,025 s on 8 vCPUs (Intel Xeon).", "PBEsol single points in our DFT code, with a search for lower electronic states and Berry phases (96 atoms): 163 s on 8 vCPUs (AMD EPYC).", "LDA single points in our DFT code, with a search for lower electronic states and Berry phases (96 atoms): 238 s on 8 vCPUs (Intel Xeon)."]}